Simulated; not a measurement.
{"formula": "B4C", "space_group": "Cm", "property": "point defect", "of": {"defect": "As on C's site", "site": ["C", "2a", 0.1965, 0, 0.9945]}, "method": {"name": "HSE06 supercell at one k-point, with the atoms relaxed from where r²SCAN left them after a search in PBEsol, and corrected for its size, with r²SCAN's changes of energy in a larger supercell of 315 atoms", "program": "VASP 6.6.1, with our DFT code for the band gap and the permittivities, and pydefect 0.10.1 for the correction", "known_error": "This sort of defect wasn't checked systematically, but donors' levels deeper than 0.1 eV were 0.3 eV from measured ones on average, and anion vacancies' 0.5 eV; those tests had no larger supercell and no relaxation in the hybrid. This method failed a later check on impurities of many sorts, though it would have passed without the cases in Ge. It missed 11 of 52 measured levels, and we allowed at most a fifth. With each missed one put at a band edge, it was off by 17% of the gap on average, and a guess of mid-gap by 24%. That leaves out 54 more, which it hadn't settled or hadn't been run for. Of the 33 in hosts other than Ge it missed 2, and was off by 9%, against that guess's 24%."}, "notes": ["Only the nearest neighbours are listed, so longer bonds may be left out. An element's sites are numbered in the order in which the structure lists them.", "The remaining notes are on the crystal's structure and ground state.", "The gap in r²SCAN is typically 20 to 30% too narrow, by our tests."], "caution": "Some of these results are doubtful; see the notes after them.", "values": {"host_band_gap_eV": 3.79, "stable_charges": [1, -1], "transition_levels": [{"charges": "+1/-1", "above_valence_band_eV": 3.19, "below_conduction_band_eV": 0.6}]}, "structure": {"cell": {"a": 8.753, "b": 5.594, "c": 5.045, "beta": 118.8}, "sites": [["B", "2a", 0, 0, 0], ["B", "2a", 0.1853, 0, 0.6569], ["B", "2a", 0.3835, 0, 0.6313], ["B", "2a", 0.694, 0, 0.8085], ["B", "4b", 0.0249, 0.1625, 0.324], ["B", "4b", 0.1327, 0.2567, 0.1186], ["B", "4b", 0.251, 0.2543, 0.5142], ["B", "4b", 0.3567, 0.161, 0.3041], ["C", "2a", 0.1965, 0, 0.9945], ["C", "2a", 0.5729, 0, 0.9234], ["C", "2a", 0.8176, 0, 0.701]], "relaxed_in": "r²SCAN", "starting_structure": "a calculated one from the Alexandria database"}, "ground_state": {"method": "r²SCAN", "program": "our DFT code", "energy_above_hull_meV_per_atom": 0, "magnetic_order": "none"}, "notes_on_the_results": {"notes": ["Charges from +1 to −1 were calculated, in a supercell of 120 atoms whose images lie 10.1 Å apart. There, at one mean-value k-point, away from Γ, VASP relaxed 41 defect structures with PBEsol, and then, with r²SCAN, the best at each charge that the defect held. A relaxation stops, often at its first step in the second functional, once it is predicted to gain under 4 meV more in the first or 8 meV in the second, and that gain is counted. One that runs out of steps may have up to 50 meV left. The size correction (after Kumagai and Oba) uses a static permittivity of 7.3 to 8.2 by axis. Each of three sites of C had its own search through the charges. The numbers here are for the site C1, on which the defect costs least in r²SCAN, to within 0.05 eV, at a charge of −1.", "VASP then relaxed the perfect cell and three of the defect's structures in HSE06, on the same lattice. The perfect cell's atoms hardly moved. The valence-band top is the perfect cell's highest level, moved by r²SCAN's step from its k-point to the true top. The gap of 3.79 eV is HSE06's by our DFT code on r²SCAN's structure, less the 0.01 eV by which relaxing narrowed it at the cell's k-point.", "With r²SCAN, VASP also relaxed the states that are stable or nearly so in a larger supercell, of 315 atoms whose images lie 13.3 Å apart, and corrected them likewise. That changed their energies by −0.11 eV at +1, −0.04 eV at 0 and +0.05 eV at −1. HSE06 wasn't run in that cell, and its energies at those charges are given the same changes.", "As the Fermi level rises through the gap, the defect's charge goes from +1 to −1. (+1/−1) lies 3.19 eV above the valence-band top and 0.60 eV below the conduction-band bottom. It takes more than one electron at once (negative U), and there the charge 0 lies 0.34 eV higher.", "Counting from the valence-band top, the study from r²SCAN's energies, in HSE06's gap of 3.80 eV on r²SCAN's structure, has (+1/−1) at 3.18 eV.", "At a charge of +1, it has 6 B at 1.87 to 2.04 Å, where C had 6 B at 1.66 to 1.76 Å. At a charge of −1, it has 6 B at 1.91 to 2.16 Å, where C had 6 B at 1.66 to 1.76 Å, and lies 0.3 Å off the site, and one B atom has moved 0.7 Å away from the defect's site.", "The defect's own relaxation in HSE06 gained 0.02 eV at +1, 0.02 eV at 0 and 0.02 eV at −1.", "The following capture's numbers are only for information, and aren't settled, since one of its two states isn't counted as stable. At a charge of −1 the defect can capture a hole from the valence-band top, which frees 2.85 eV. The atoms then move, by 2.9 amu^½ Å in mass-weighted distance, and give 0.63 eV to phonons, so the emission peaks at 2.22 eV. Of that relaxation, 0.04 eV is the correction for the cell's size, mostly for the ions' polarisation beyond it. The motion and its forces are only those within the cell. By the forces that set off that motion, the phonons' mean energy is 73 meV, and so the Huang–Rhys factor is 8.7. That makes the band 0.50 eV wide at half its height in the cold, and 0.53 eV at 300 K. The two states' parabolas cross 2.0 eV up, which is the classical barrier to capture without light. Any error in HSE06's gap passes into these energies. This capture is at the level (0/−1), 2.85 eV above the valence-band top and 0.94 eV below the conduction-band bottom. That isn't among the levels above, since the state at a charge of 0 misses being stable by 0.34 eV where it comes nearest. In that state, with one unpaired electron and 35% of the atoms' spin on three B, it has 6 B at 1.87 to 2.07 Å, where C had 6 B at 1.66 to 1.76 Å.", "The levels on the other sites are only for information, and are from r²SCAN's energies in the first supercell, counted from HSE06's valence-band top. On C2 it costs 1.54 eV more in mid-gap, and has (+1/0) at 2.78 eV; (0/−1) at 3.62 eV. On C3 it costs 1.93 eV more in mid-gap, and has (+1/0) at 2.64 eV; (0/−1) at 3.42 eV.", "HSE06 often makes so wide a gap too narrow, by a few tenths of an eV or, in the widest, by over 2 eV, so levels may lie further from one edge or both than is given, and one just inside the true gap may be missed.", "The functionals r²SCAN, HSE06 and DD-RSH-CAM agree that this defect can turn positive (a donor level) or negative (an acceptor level), and that it is stable at a charge of +1 and −1. A level counts here however deep it is, and needn't dope the crystal. The one level that can be compared is (+1/−1): r²SCAN, HSE06 and DD-RSH-CAM put it 84%, 84% and 82% of the way up their gaps, and differ by 2% of the gap. These results aren't independent: each hybrid starts from r²SCAN's structures and spins and tries no other charge, and r²SCAN takes HSE06's band edges."]}, "run_times": {"this_property": ["Our DFT code, r²SCAN single point (15 atoms, 80 k-points): 5 s on 4 vCPUs (AMD EPYC).", "Our DFT code, HSE06 single point with band energies (15 atoms, 60 k-points, bands at 4 k-points): 23 s on 16 vCPUs (AMD EPYC).", "Our DFT code, r²SCAN single point with band energies (15 atoms, 180 k-points, bands at 4 k-points): 7 s on 4 vCPUs (AMD EPYC).", "Our DFT code, r²SCAN DFPT Γ-point phonons, permittivity and Born charges with their ground state (15 atoms, 80 k-points, further k-points of its own for the field's response): 17 s on 16 vCPUs (AMD EPYC).", "pydefect, finite-size charge corrections, 43 runs: 2 to 4 s each on 4 vCPUs, summing to 95 s.", "Its runs, timed or not, include those on the perfect crystal, and the semilocal search for the defect's structures."]}}